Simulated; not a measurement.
{"formula": "BaIn2O4", "space_group": "P2_1/c", "property": "doping limits", "method": {"name": "r²SCAN supercells of the charged native defects, at one k-point, corrected for their size, and set against HSE06's band edges, with the energies of some that come near setting a limit from a larger supercell of 224 atoms", "program": "VASP 6.6.1, with our DFT code for the band edges and the permittivity, and pydefect 0.10.1 for the correction", "known_error": "Where two crystals' limits differed by 0.75 eV or more, the one with the lower value had reached the higher measured carrier density in 26 of 26 p-type pairs, mostly against three oxides, and 36 of 47 n-type ones, and in wide gaps the limits can be too hopeful by 0.7 eV or more."}, "notes": ["The limits are from vacancies of Ba, In and O; interstitial Ba, In and O; the antisites O on Ba, O on In, Ba on O, In on O, In on Ba and Ba on In. Of the sites of In and O, only three each were calculated. Net charges are in brackets, with any spin. With its electrons paired, each is taken at its usual charges, or, if it has none, at growing charges of both signs, up to one that is too great for it, and beyond 4 only as far as its ions' full charges lead. Unpaired electrons are tried where one of those states has a level for them. A listed state needn't be the defect's stable one anywhere in the gap, and at a high charge may include carriers that the host traps beside it. The supercell has 112 atoms, and its images lie 11.7 Å apart. There, at one mean-value k-point, away from Γ, VASP relaxed 237 defect structures with PBEsol, and then, with r²SCAN, each defect's best at each charge that it held. A relaxation stops, often at its first step in the second functional, once it is predicted to gain under 4 meV more in the first or 8 meV in the second, and that gain is counted. One that runs out of steps may have up to 50 meV left. The size correction (after Kumagai and Oba) uses a static permittivity of 16 to 33 by axis.", "A limit is the Fermi level at which the first of these native defects costs nothing, and says nothing of whether a dopant dissolves or is shallow.", "The remaining notes are on the crystal's structure and ground state.", "The gap of an oxide of Zn, Cd, In or tetravalent Sn in r²SCAN is often half the real one."], "caution": "Some of these results are doubtful; see the notes after them.", "structure": {"cell": {"a": 10.424, "b": 5.847, "c": 14.478, "beta": 110.06}, "sites": [["Ba", "4e", 0.0799, 0.2438, 0.4384], ["Ba", "4e", 0.2461, 0.7436, 0.3092], ["In", "4e", 0.0821, 0.2433, 0.1864], ["In", "4e", 0.2729, 0.7496, 0.5701], ["In", "4e", 0.3784, 0.2457, 0.6929], ["In", "4e", 0.4445, 0.2462, 0.4462], ["O", "4e", 0.0089, 0.0175, 0.2677], ["O", "4e", 0.0914, 0.6948, 0.4463], ["O", "4e", 0.1881, 0.0419, 0.6149], ["O", "4e", 0.2155, 0.5069, 0.6543], ["O", "4e", 0.2833, 0.2025, 0.8168], ["O", "4e", 0.367, 0.5755, 0.9803], ["O", "4e", 0.419, 0.0523, 0.065], ["O", "4e", 0.4614, 0.5958, 0.1917]], "relaxed_in": "r²SCAN", "starting_structure": "a calculated one from the Materials Project"}, "values": {"host_band_gap_eV": 2.71, "p_type_limit_above_valence_band_eV": 0.95, "n_type_limit_below_conduction_band_eV": -0.81, "growth_for_these_limits": "the best for each doping"}, "ground_state": {"method": "r²SCAN", "program": "our DFT code", "energy_above_hull_meV_per_atom": 20, "magnetic_order": "none"}, "notes_on_the_results": {"notes": ["Aligned by the mean electrostatic potential, HSE06's valence-band top lies 0.72 eV below r²SCAN's, and its conduction-band bottom 0.16 eV above r²SCAN's, whose gap is 1.83 eV with the supercell's settings. The chemical potentials are bounded by the crystal's competing phases, calculated in our DFT code with r²SCAN at 0 K, and by O₂ at 1000 K and 1 bar, with free energies from CODATA and the NIST-JANAF tables. Any lower form of its own formula is ignored.", "With r²SCAN, VASP also relaxed the defects that come within 0.2 eV of setting a limit in a larger supercell, of 224 atoms whose images lie 14.7 Å apart, and corrected them likewise. That changed their energies by +0.04 eV for the O vacancy (2+), −0.05 eV for In on Ba (+), 0.00 eV for the In vacancy (3−) and −0.08 eV for interstitial O (2−). The results include those changes, while the structures and the other defects' energies are the first cell's. The first cell alone gave a p-type limit of 0.91 eV and an n-type limit of −0.81 eV. In our tests, doubling the cell once more moved such defects' pinning levels by 0.03 eV on average, either way, and by 0.16 at most.", "p-type limit: 0.95 eV, counted from the valence-band top into the gap. With the Fermi level there, In on Ba (+) costs nothing. This is in the growth that favours p-type doping most, with chemical potentials, counted from the elements at 0 K, of −4.70 eV for Ba, −2.98 eV for In and −1.10 eV for O, in equilibrium with O₂ gas at 1000 K and 1 bar, solid In₂O₃ from the Materials Project and solid Ba₂In₂O₅ from the Materials Project.", "In that growth, with the Fermi level at the valence-band top, the formation energies, in the order in which the donors would pin it, are −0.95 eV for In on Ba (+), −1.79 eV for the O vacancy (2+), −0.65 eV for interstitial In (3+), −0.93 eV for In on O (5+), −0.17 eV for Ba on O (4+), 0.93 eV for In on O (4+, spin 1/2), 1.13 eV for In on O (3+), 2.06 eV for interstitial Ba (2+), 2.21 eV for interstitial In (2+, spin 1/2), 3.00 eV for In on O (2+, spin 1/2), 4.59 eV for Ba on O (2+), 3.69 eV for interstitial In (+), 4.43 eV for O on In (+) and 5.06 eV for In on O (+). In on Ba (+) has 6 O at 2.22 to 2.32 Å, where Ba had 7 O at 2.59 to 3.15 Å (of which 1 O is now 3.46 Å away), and lies 0.5 Å off the site.", "n-type limit: −0.81 eV, counted from the conduction-band bottom into the gap, and so inside the band. Only with the Fermi level there would the In vacancy (3−) cost nothing. This is in the growth that favours n-type doping most, with chemical potentials, counted from the elements at 0 K, of −2.72 eV for Ba, 0.00 eV for In and −3.08 eV for O, in equilibrium with elemental In, solid In₂O₃ from the Materials Project and solid Ba₂In₂O₅ from the Materials Project.", "In that growth, with the Fermi level at the conduction-band bottom, the formation energies, in the order in which the acceptors would pin it, are 2.42 eV for the In vacancy (3−), 1.92 eV for interstitial O (2−), 2.33 eV for the Ba vacancy (2−), 5.75 eV for O on Ba (4−), 1.64 eV for Ba on In (−), 1.77 eV for In on Ba (−), 6.33 eV for O on Ba (3−, spin 1/2), 6.36 eV for O on In (3−), 2.94 eV for interstitial O (−, spin 1/2), 6.44 eV for O on Ba (2−), 6.86 eV for O on In (2−, spin 1/2), 3.62 eV for In on O (−), 4.80 eV for the Ba vacancy (−, spin 1/2), 7.40 eV for O on Ba (−, spin 1/2) and 8.42 eV for O on In (−). Around the In vacancy (3−), its 5 nearest O (at first 2.06 to 2.33 Å away) move by 0.1 to 0.6 Å outwards.", "HSE06 often falls short in a gap this wide. DD-RSH-CAM, a hybrid whose exact exchange follows the crystal's screening in r²SCAN, puts the band edges 3.8 eV apart, by our DFT code and without spin–orbit coupling. In oxides that is often 0.5 eV or more too wide. With its edges in place of HSE06's, the same defects would give a p-type limit of 1.76 eV and an n-type limit of −0.57 eV. In our tests on four oxides and nitrides, published n-type limits lay within about 0.2 eV of DD-RSH-CAM's, and three p-type ones between the two hybrids'.", "O on Ba (2+), O on Ba (+), O on In (3+), O on In (2+) and the In vacancy (2−) are left out, since each doesn't hold that charge here, and takes electrons from the valence band or from distant atoms. Ba on O (3+), O on In (5−), O on In (4−), Ba on O (2−), Ba on O (−), In on O (3−) and In on O (2−) are left out, since each doesn't hold that charge here, and gives electrons to the conduction band or to distant atoms. Whether a defect holds a charge was tested only in PBEsol or r²SCAN, so a state that is left out might be held with the Fermi level between r²SCAN's band edge and HSE06's. The n-type limit lies beyond r²SCAN's own band edge, so such a state could pin the Fermi level sooner. A hole or an electron in a wide orbital that is made of a band's own states is taken to move with that band's edge from r²SCAN to HSE06. The formation energies above include that change, which is 0.72 eV for the Ba vacancy (−, spin 1/2). Far inside a band, a charge state that wasn't calculated can form first. So may one that the defect doesn't hold at the band's edge. Such a limit can therefore be too hopeful, by up to about 1 eV.", "The remaining notes are on the crystal's structure and ground state.", "The crystal lies 20 meV per atom above another structure of this formula, one from OQMD in space group P2_1/m."]}, "run_times": {"this_property": ["Our DFT code, r²SCAN single point (56 atoms, 12 k-points): 59 s on 4 vCPUs (Intel Xeon Platinum 8124M).", "Our DFT code, HSE06 single point with band energies (56 atoms, 12 k-points, bands at 7 k-points): 13 min on 32 vCPUs (Intel Xeon).", "Our DFT code, r²SCAN single point with band energies (56 atoms, 30 k-points, bands at 4 k-points): 38 s on 4 vCPUs (Intel Xeon 6975P-C).", "Our DFT code, r²SCAN DFPT Γ-point phonons, permittivity and Born charges with their ground state (56 atoms, 18 k-points, further k-points of its own for the field's response): 10 min on 16 vCPUs (AMD EPYC).", "pydefect, finite-size charge corrections, 270 runs: 2 to 4 s each on 4 vCPUs, summing to 10 min.", "Our DFT code, r²SCAN DFPT permittivity and Born charges with their ground state (56 atoms, 18 k-points, further k-points of its own for the field's response): 5.7 min on 16 vCPUs (AMD EPYC).", "Our DFT code, RPA@r²SCAN dielectric matrix at one q-point with its ground state (56 atoms, 2 k-points, 3,458 empty bands, 100 eV screening cutoff): 11 min on 16 vCPUs (Intel Xeon).", "Our DFT code, DD-RSH-CAM single point (56 atoms, 12 k-points): 4.3 min on 32 vCPUs (AMD EPYC).", "Our DFT code, DD-RSH-CAM's screened stand-in single point with band energies (56 atoms, 12 k-points, bands at 7 k-points): 6.8 min on 32 vCPUs (AMD EPYC).", "Its runs, timed or not, include those on the perfect crystal, and any on an element, but not those behind its hull of competing phases."]}}